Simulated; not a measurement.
{"formula": "C26H28N4O10", "space_group": "P-1", "property": "orbital make-up of the electronic states", "method": {"name": "r²SCAN+rVV10, with Löwdin's projections of the states", "program": "our DFT code", "known_error": "In our tests on 61 crystals, our DFT code and VASP agreed within 0.05 eV on a centre and 1 point on a share nine times in ten, but another choice of orbitals often changes a share by 10 to 60% of itself, and typically moves a centre by 0.1 eV, or by 0.3 for an early metal's d and 0.7 for a metal's p."}, "notes": ["Our DFT code projects the states on free atoms' orbitals, made orthogonal by Löwdin's method, and our own script averages over energy, so counts and shares are approximate.", "A shell's centre is the mean energy of the middle 80% of its filled states, over all its element's atoms, and its marks are the means around their 10% and 90% points. Its count includes its share of the bonds, so a formally empty shell has one too.", "Energies are from the valence-band top, and states are counted down to −12 eV. A shell may have gaps between its marks, so its centre is a mean and needn't be a level. Weight in a distant band can pull a mark far out, and the centre too.", "The shares of the highest filled and the lowest empty state are means over any states that are degenerate with them. Those within 0.3 eV can differ, since a flatter band nearby can outweigh that state.", "The rest of the states lies in shells that aren't named, such as most elements' outer s, or in no orbital, as between the atoms."], "caution": "Some of these results are doubtful; see the notes after them.", "structure": {"cell": {"a": 4.808, "b": 10.875, "c": 12.665, "alpha": 112.27, "beta": 96.28, "gamma": 93.5}, "sites": [["C", "2i", 0.0242, 0.0439, 0.4718], ["C", "2i", 0.0441, 0.4292, 0.3423], ["C", "2i", 0.0498, 0.5035, 0.2637], ["C", "2i", 0.1174, 0.8766, 0.6844], ["C", "2i", 0.1425, 0.6995, 0.0944], ["C", "2i", 0.1646, 0.9679, 0.6256], ["C", "2i", 0.1792, 0.3, 0.2947], ["C", "2i", 0.1837, 0.8988, 0.051], ["C", "2i", 0.26, 0.1412, 0.5139], ["C", "2i", 0.3164, 0.2305, 0.4538], ["C", "2i", 0.394, 0.0647, 0.6656], ["C", "2i", 0.4416, 0.1516, 0.6101], ["C", "2i", 0.4369, 0.7056, 0.953], ["H", "2i", 0.0659, 0.3411, 0.7576], ["H", "2i", 0.0152, 0.9246, 0.1037], ["H", "2i", 0.0955, 0.2439, 0.2045], ["H", "2i", 0.1738, 0.59, 0.6458], ["H", "2i", 0.1186, 0.9011, 0.9665], ["H", "2i", 0.1564, 0.4951, 0.4266], ["H", "2i", 0.2069, 0.599, 0.0739], ["H", "2i", 0.3694, 0.9715, 0.0931], ["H", "2i", 0.3529, 0.2398, 0.0172], ["H", "2i", 0.3595, 0.7089, 0.87], ["H", "2i", 0.4058, 0.3202, 0.3019], ["H", "2i", 0.3788, 0.7726, 0.3588], ["H", "2i", 0.4516, 0.6023, 0.9422], ["H", "2i", 0.4629, 0.9278, 0.2596], ["O", "2i", -0.0147, 0.7458, 0.1686], ["O", "2i", 0.084, 0.3884, 0.7028], ["O", "2i", 0.1652, 0.467, 0.1775], ["O", "2i", 0.2794, 0.8792, 0.767], ["O", "2i", 0.4787, 0.6858, 0.5158], ["N", "2i", 0.1254, 0.2136, 0.3567], ["N", "2i", 0.2481, 0.765, 0.0354]], "relaxed_in": "r²SCAN+rVV10", "starting_structure": "a measured one from the Crystallography Open Database"}, "values": {"filled_shells": {"C 2p": {"electrons_per_atom": 2.6, "centre_eV": -4.97, "lower_mark_eV": -8.8, "upper_mark_eV": -1.8}, "H 1s": {"electrons_per_atom": 0.7, "centre_eV": -4.99, "lower_mark_eV": -8.8, "upper_mark_eV": -2.1}, "O 2p": {"electrons_per_atom": 4.6, "centre_eV": -3.06, "lower_mark_eV": -6.9, "upper_mark_eV": -0.4}, "N 2p": {"electrons_per_atom": 3.1, "centre_eV": -4.62, "lower_mark_eV": -10.1, "upper_mark_eV": -0.3}}, "shares_within_0.3_eV_of_the_valence_band_top_percent": {"O 2p": 43, "N 2p": 26, "C 2p": 21, "H 1s": 8, "the rest": 2}, "shares_within_0.3_eV_of_the_conduction_band_bottom_percent": {"C 2p": 75, "O 2p": 23, "the rest": 2}, "shares_of_the_highest_filled_state_percent": {"C 2p": 59, "O 2p": 29, "N 2p": 8, "H 1s": 3, "the rest": 1}, "shares_of_the_lowest_empty_state_percent": {"C 2p": 76, "O 2p": 22, "the rest": 2}}, "ground_state": {"method": "r²SCAN+rVV10", "program": "our DFT code", "energy_above_hull_meV_per_atom": 167, "magnetic_order": "none"}, "notes_on_the_results": {"notes": ["What a shell has below the lowest energy that is counted, as in the 2s bands of N, O and F, is left out, so its count can be short. That limit may run through a band here, so the marks and centres of N 2p may depend on it.", "The remaining notes are on the crystal's structure and ground state.", "In our tests on crystals of molecules, so narrow a gap in r²SCAN+rVV10 was typically 25 to 40% narrower than HSE06's, which may itself be too narrow."]}, "run_times": {"this_property": ["Our DFT code, r²SCAN+rVV10 single point with density of states (68 atoms, 54 k-points, 360-point k-mesh for the density of states): 3.9 min on 16 vCPUs (Intel Xeon)."]}}